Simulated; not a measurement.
{"formula": "Ca5(BO3)3F", "space_group": "Cm", "property": "point defect", "of": {"defect": "Li on Ca's site", "site": ["Ca", "4b", 0.235, 0.1783, 0.6357]}, "method": {"name": "r²SCAN supercell at one k-point, searched from several starting structures in PBEsol, corrected for its size, and set against HSE06's band edges", "program": "VASP 6.6.1, with our DFT code for the band edges and the permittivity, and pydefect 0.10.1 for the correction", "known_error": "Twenty-four acceptors' levels were 0.26 eV from measured ones on average, and mostly too deep, and localised holes were up to 0.8 eV too deep; formation energies were 0.5 eV off for Schottky and Frenkel pairs, nearly all in halides, and a like calculation of neutral oxygen vacancies was 0.8 eV off."}, "notes": ["Charges from +1 to −1 were calculated, in a supercell of 72 atoms whose images lie 9.7 Å apart. There, at one mean-value k-point, away from Γ, VASP relaxed twelve defect structures with PBEsol, and then, with r²SCAN, the best at each charge that the defect held. A relaxation stops, often at its first step in the second functional, once it is predicted to gain under 4 meV more in the first or 8 meV in the second, and that gain is counted. One that runs out of steps may have up to 50 meV left. The size correction (after Kumagai and Oba) uses a static permittivity of 7.2 to 14.9 by axis. Of three sites it is on the one that is lowest at a charge of −1, by 0.02 and 0.07 eV in PBEsol. Its other charges were started only there, and on another site its levels may differ.", "The remaining notes are on the crystal's structure and ground state.", "The gap in r²SCAN is typically 20 to 30% too narrow, by our tests."], "caution": "Some of these results are doubtful; see the notes after them.", "structure": {"cell": {"a": 8.122, "b": 16.041, "c": 3.534, "beta": 100.77}, "sites": [["Ca", "2a", 0, 0, 0], ["Ca", "4b", 0.112, 0.3824, 0.2933], ["Ca", "4b", 0.235, 0.1783, 0.6357], ["B", "2a", 0.3542, 0, 0.6758], ["B", "4b", 0.4194, 0.304, 0.0495], ["O", "2a", 0.1822, 0, 0.5869], ["O", "4b", 0.0569, 0.1453, 0.06], ["O", "4b", 0.2639, 0.3272, 0.8476], ["O", "4b", 0.4321, 0.2282, 0.2368], ["O", "4b", 0.4413, 0.0742, 0.7212], ["F", "2a", 0.7952, 0, 0.3928]], "relaxed_in": "r²SCAN", "starting_structure": "a measured one from the Crystallography Open Database"}, "values": {"host_band_gap_eV": 6.04, "stable_charges": [0, -1], "further_charges_may_be_stable": true, "transition_levels": [{"charges": "0/-1", "above_valence_band_eV": 1.72, "below_conduction_band_eV": 4.33, "kind": "hole localised at the defect"}], "formation_energy_with_fermi_level_at_valence_band_top_eV": {"0": 0.93, "-1": 2.65}, "formation_energy_with_fermi_level_in_mid_gap_eV": -0.37, "growth_for_these_energies": {"favours_the_defect": "most", "chemical_potentials_from_elements_at_0_K_eV": {"Li": -2.93, "Ca": -5.91}, "in_equilibrium_with": ["O₂ gas at 1000 K and 1 bar", "solid CaF₂ from the Materials Project", "solid Ca₃(BO₃)₂ from the Materials Project", "solid LiF from the Materials Project", "solid Ca₂B₂O₅ from the Materials Project"]}, "unpaired_electrons": {"0": 1, "-1": 0}, "capture_of_a_carrier": {"charge_before": 0, "captures": "electron", "zero_phonon_line_eV": 4.33, "relaxation_energy_eV": 1.59, "mean_phonon_energy_meV": 77, "huang_rhys_factor": null, "classical_barrier_to_nonradiative_capture_eV": 1.18, "emission_peak_if_radiative_eV": 2.74, "emission_width_at_300_K_eV": 0.87}}, "ground_state": {"method": "r²SCAN", "program": "our DFT code", "energy_above_hull_meV_per_atom": 4, "magnetic_order": "none"}, "notes_on_the_results": {"notes": ["Aligned by the mean electrostatic potential, HSE06's valence-band top lies 0.81 eV below r²SCAN's, and its conduction-band bottom 0.34 eV above r²SCAN's, whose gap is 4.90 eV with the supercell's settings. Unless it is said below, a deep level stays put while those edges move, so its depth changes by that edge's shift.", "At the level (0/−1) the hole is localised on a single O (one with 1 B and 3 Ca neighbours). Its energy is taken from the orbital that it empties, in the distorted cell with that orbital filled, since r²SCAN would spread it out, and moves with the valence-band top from r²SCAN to HSE06. It isn't known whether the defect can turn positive, since no starting structure put a second hole into the first one's distortion.", "At a charge of −1, it has 4 O at 2.02 to 2.35 Å and 1 B at 2.85 Å, where Ca had 6 O at 2.33 to 2.54 Å and 1 B at 2.76 Å (of which 2 O are now 2.94 to 3.09 Å away). At a charge of 0 the defect has the localised hole. 70% of its orbital is on one O, with 23% in all on two more O nearby. The first O's bond to B, of 1.38 Å, lengthens by 0.01 Å, and its 3 bonds to Ca, of 2.32 to 2.45 Å, lengthen by between 0.10 and 0.81 Å. The O moves 0.41 Å relative to those neighbours.", "These energies put the crystal 4 meV per atom above its competing phases of other formulas, which is within the functional's error, so it is taken as level with them, which narrows the chemical potentials' range or fixes them.", "At a charge of 0 the defect can capture an electron from the conduction-band bottom, which frees 4.33 eV. The atoms then move, by 6.0 amu^½ Å in mass-weighted distance, and give 1.59 eV to phonons, so the emission peaks at 2.74 eV. Of that relaxation, 0.56 eV is the correction for the cell's size, mostly for the ions' polarisation beyond it. The motion and its forces are only those within the cell. By the forces that set off that motion, the phonons' mean energy is 77 meV, and so the Huang–Rhys factor is 21. That makes the band 0.82 eV wide at half its height in the cold, and 0.87 eV at 300 K. The two states' parabolas cross 1.2 eV up, which is the classical barrier to capture without light. Any error in HSE06's gap passes into these energies. Stiff modes rule the phonons' mean energy, and far softer ones the atoms' motion, so that Huang–Rhys factor can't be trusted. In our tests in GaN, this method's emission peaks were 0.15 to 0.9 eV too low.", "By this method a hole also traps itself in the perfect crystal, by 1.04 eV, so no more than the rest of its depth binds it to the defect.", "F₂ and O₂ are taken as no richer than at 1000 K and 1 bar, and all else is at 0 K. With the Fermi level less than 3.39 eV below the conduction-band bottom its energy is below zero, so it would form until it had pushed the Fermi level back.", "Only the nearest neighbours are listed, so longer bonds may be left out. HSE06 often makes so wide a gap too narrow, by a few tenths of an eV or, in the widest, by over 2 eV, so levels may lie further from one edge or both than is given, and one just inside the true gap may be missed. The edges' error also passes into the formation energies of charged states, and of those with a shallow or localised carrier."]}, "run_times": {"this_property": ["Our DFT code, r²SCAN single point (18 atoms, 48 k-points): 20 s on 4 vCPUs (Intel Xeon).", "Our DFT code, HSE06 single point with band energies (18 atoms, 24 k-points, bands at 1 k-point): 33 s on 16 vCPUs (AMD EPYC).", "Our DFT code, r²SCAN single point with band energies (18 atoms, 81 k-points, bands at 4 k-points): 35 s on 4 vCPUs (Intel Xeon).", "Our DFT code, r²SCAN DFPT Γ-point phonons, permittivity and Born charges with their ground state (18 atoms, 48 k-points, further k-points of its own for the field's response): 5 s on one H100 GPU.", "pydefect, finite-size charge corrections, 27 runs: 2 to 6 s each on 4 vCPUs, summing to 88 s.", "Its runs, timed or not, include those on the perfect crystal, and any on an element, but not those behind its hull of competing phases."]}}